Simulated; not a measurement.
{"formula": "Hf6CoAl2", "space_group": "P-62m", "property": "Bader charges", "method": {"name": "r²SCAN, with Bader's analysis of the density", "program": "our DFT code", "known_error": "In our tests on over 100 crystals, our DFT code's and VASP's mean charges of an element differed by 0.01 e in the median, and by about 0.3 e at most, in perchlorates, where our DFT code's match a calculation with all the electrons."}, "notes": ["Sites are numbered by element in the order of the structure's list, and are given only where an element's atoms differ by 0.05 e or more.", "A Bader charge is not an oxidation state: in a salt it's usually smaller, and in an alloy it also counts how the atoms share the space.", "Our own script averages the atoms' charges, and gives any maximum of the density on a bond between two like atoms of a non-metal or metalloid to those atoms.", "Electrons between the atoms, as in an electride, count as an atom's unless the density has a maximum there.", "The values leave out spin–orbit coupling."], "structure": {"cell": {"a": 7.827, "c": 3.287}, "sites": [["Hf", "3f", 0.3983, 0, 0], ["Hf", "3g", 0.7505, 0, 0.5], ["Co", "1a", 0, 0, 0], ["Al", "2d", "1/3", "2/3", 0.5]], "relaxed_in": "r²SCAN", "starting_structure": "a calculated one from the Materials Project"}, "values": {"mean_charges_e": {"Hf": 0.82, "Co": -2.2, "Al": -1.36}, "charges_of_unlike_sites_e": {"Hf1": 0.74, "Hf2": 0.89}, "mean_basin_volumes_Å3": {"Hf": 18.1, "Co": 20.3, "Al": 22.8}}, "ground_state": {"method": "r²SCAN", "program": "our DFT code", "energy_above_hull_meV_per_atom": 0, "magnetic_order": "none"}, "run_times": {"this_property": ["Our DFT code, r²SCAN single point with Bader charges (9 atoms, 735 k-points): 1.9 min on 4 vCPUs (Intel Xeon)."]}}